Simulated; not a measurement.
{"formula": "ScRh", "space_group": "Pm-3m", "property": "surface energy and work function", "of": {"face": "(1 1 1)", "terminations": ["Sc, with Rh at 0.93 Å beneath it as cut", "Rh, with Sc at 0.93 Å beneath it as cut"]}, "method": {"name": "r²SCAN on a slab", "program": "dft", "known_error": "In our r²SCAN tests, work functions were 0.2 eV too low on average and up to 0.7 (37 faces of 16 crystals), and five elements' mean surface energies within 21% of measurement; compounds' are untested."}, "notes": ["The surface stress is rough: in our test on one face of a metal, it went from 0.8 to 1.9 N/m with the mesh and the thickness.", "The cut breaks 33.6 Sc–Rh (2.78 Å), 16.8 Rh–Rh (3.21 Å) and 16.8 Sc–Sc (3.21 Å) bonds per nm², for the two new faces together.", "The slab's two sides differ, so its energy and stress are their means, and any pair of numbers is in the order of the terminations.", "The slab is bare and stoichiometric. A learned potential (PET-OMat) chose its cut and starting positions, from which r²SCAN relaxed it, with its middle held. A reconstruction may have been missed, and no other thickness was tried."], "structure": {"cell": {"a": 3.21}, "sites": [["Sc", "1a", 0, 0, 0], ["Rh", "1b", 0.5, 0.5, 0.5]], "relaxed_in": "r²SCAN", "starting_structure": "a measured one from the Crystallography Open Database", "slab": {"atoms": 16, "thickness_A": 14.8, "surface_cell": {"a": 4.54, "b": 4.54, "gamma": 60.0}}}, "values": {"mean_surface_energy_J_per_m2": 2.06, "work_function_eV": [2.93, 4.11], "mean_tensile_surface_stress_averaged_over_directions_N_per_m": 2.0, "outer_atoms_move_out_from_slab_middle_A": [{"Sc": -0.07}, {"Rh": -0.34}]}, "ground_state": {"method": "r²SCAN", "program": "dft", "energy_above_hull_meV_per_atom": 0, "magnetic_order": "none"}, "notes_on_the_results": {"notes": ["Another cut of this face gives 2.01 J/m²."]}, "run_times": {"this_property": ["The learned potential PET-OMat, first guess at the structure, which DFT may not use (2 atoms): 9 s on 4 vCPUs (AMD EPYC).", "The learned potential PET-OMat, screening and relaxations of candidate slabs, 3 runs (at most 112 atoms): from 17 s (1 face) to 34 s (7 faces) on 16 vCPUs, summing to 70 s.", "r²SCAN relaxation in a fixed cell, 6 runs (cell with vacuum): from 14 s (10 atoms, 144 k-points, 4 steps) to 36 s (32 atoms, 40 k-points, 5 steps) on 16 vCPUs (AMD EPYC), summing to 2.0 min.", "r²SCAN single point, 4 runs (cell with vacuum): from 17 s (20 atoms, 144 k-points) to 38 s (32 atoms, 84 k-points) on 16 vCPUs (AMD EPYC), summing to 92 s.", "r²SCAN single point, 7 runs: from 10 s (2 atoms, 6,069 k-points) to 46 s (16 atoms, 144 k-points, cell with vacuum) on 4 vCPUs (AMD EPYC), summing to 3.0 min.", "Together these used 88 vCPU-minutes.", "These runs were for 6 cuts of its faces together."]}}